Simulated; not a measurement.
{"defect": "a dangling bond on Si, backed by two Si and one O", "passivant": "OH", "place": "0.8 Å into the Si₀.₇₅Ge₀.₂₅ from interface 2, strained Si₀.₇₅Ge₀.₂₅(001) under SiO₂", "stack": "SiO₂ on strained Si₀.₇₅Ge₀.₂₅(001)", "series": ["one dangling bond's passivants (at H111, a dangling bond on Si, backed by two Si and one O) in a stack of SiO₂ on strained Si₀.₇₅Ge₀.₂₅(001), by the passivant", "OH on the dangling bonds in a stack of SiO₂ on strained Si₀.₇₅Ge₀.₂₅(001)", "OH, at the dangling bond that H111 leaves in a stack of SiO₂ on Si(001) (model 3), and in stacks of the same bonding, by the channel's share of Ge"], "model": "The clean cell has 208 atoms and is 10.9 × 10.9 Å in the plane. It repeats 18 Å of Si₀.₇₅Ge₀.₂₅ and 12 Å of amorphous SiO₂, with no vacuum. In the plane the Si₀.₇₅Ge₀.₂₅ has r²SCAN's lattice constant of Si (a = 5.444 Å). The alloy is ordered, but its atoms that bond to the film's anions are all Si, and so are those that bear H. Its band edges are those of a 16-atom cell of another order, which in r²SCAN lay within 0.06 eV (about 10% of the gap) of the mean of six random 64-atom ones. The film is one small, fully bonded network of about 2.2 g/cm³, which stands in for the glass. The channel's atoms with one, two and three bonds to O number 2, 5 and 2 at interface 1, and 2, 5 and 0 at interface 2. The cell has the bonds of a model of SiO₂ on Si(001). That is one of 48 networks that were annealed by switching bonds under a model of springs, with six H atoms on chosen sorts of site. The learned potential PET-MAD relaxed the lowest, and r²SCAN chose among eight for a low energy, a clean gap, a small field in the channel and a usual density. The cell was aged until 47 anneals and pushes with PET-MAD proposed nothing that r²SCAN put 0.01 eV lower. r²SCAN then relaxed its atoms and its period. A real interface has many local structures, and this is only one. The disorder of so small a cell leaves a built-in field of about 0.5 V/nm in the film, in HSE06, which shifts its levels with depth. The alloy's order has two planes of pure Si and two of half Ge in turn, which a trend with depth will follow. The three planes beside interface 2 have no Ge.", "method": "Plane-wave PAW DFT in our DFT code, with waves that fade out about a cutoff of 510 eV and end at 561, the one k-point (¼, ¼, ¼) and 0.01 eV of Gaussian smearing. The meta-GGA r²SCAN and the screened hybrid HSE06 each relaxed all the atoms, at a fixed lattice. The learned potential PET-MAD, which knows no charge, relaxed 11 starts of the bare defect and 50 with the passivant, and proposed their forms. Rough neutral single points, and then the relaxed states' orbitals, suggested which charges could be stable with the Fermi level between about -1.6 and 2.5 eV on HSE06's scale below. No charge past ±4 was tried, nor past ±2 in a cell that differs from the clean one only by an O atom or an added H. r²SCAN relaxed the likeliest forms, and any that were built by rule, with the charge +1, 0 or −1 when bare and 0 with the passivant. In each charge that the passivated one held, it also relaxed any new form among the lowest two that another learned potential found from those forms and 32 or more distortions. For the passivated defect that search had two rounds, whose starts and forms are counted together, repeats included. The second had more and other distortions, and handed up to twice as many forms to r²SCAN. HSE06 relaxed the lowest of them, and further starts. Each charge's lowest state was then solved again with a free spin and a search for lower electronic states. A charge counts only if it stays at the defect, and its periodic images are removed by this study's own solution of Komsa and Pasquarello's model for layered dielectrics. The single points are only of the charges that HSE06 holds. So small a cell can't show a shallow level. A layer's band edges are calculated apart, in the same functional on a k-mesh, and lined up by the potential at its inner atoms. They are the bulk material's, and lack a thin layer's confinement, though a monolayer's are those of the lone sheet. A crystal's have r²SCAN's shift from spin–orbit coupling, which nothing else has, and a glass's lie in the tails of its bands. No energy has vibrations or temperature.", "known_errors": "Against 10 measured activation energies of H₂'s reaction with dangling bonds and of the H's loss, with zero-point terms, HSE06 was 0.35 eV off on average (16% of their size). That missed our marks, but beat predicting no change between like cases. The others' mean misses were: HISS 0.36 eV (17%), r²SCAN 0.39 eV (18%). At the Si and Ge of a channel, its barriers counted from H₂ in the gas were on average 0.33 eV too low (21%), and its energies to free an H atom 0.48 eV too high (18%). Some of the measured barriers count from H₂ dissolved in the oxide, which could move that first error by 0.1 eV (6%) either way. Those are all in Si, SiGe, SiC or SiO₂, and no other material's, passivant's or step's energy was checked. r²SCAN's anharmonic X–H stretches were on average 2.6% from 12 measured ones, some of them on free surfaces. That failed our check, as it did no better between like cases than predicting no change. Against 10 measured levels of dangling bonds at Si and SiC under SiO₂, HSE06 was 0.58 eV off on average (28% of the gap). That failed our check, as it did no better between like cases than predicting no change. On Si its +1/0 levels were on average 0.31 eV too low (28%), and its 0/−1 levels 0.13 eV too high (12%). On SiC those of a C adatom over a second-layer C, which may not be the measured centre, were 2.01 eV too high (62%). Against 46 measured levels of main-group defects in bulk crystals, placed in the middle of such stacks' channels, HSE06 gave a value for 43, and was 0.13 eV off on average (7% of the gap). That missed our marks, but beat predicting no change between like cases. Against 24 measured levels of transition metals placed likewise, HSE06 was 0.18 eV off on average (13% of the gap). That passed our check. Against 9 measured levels in insulators, which are less surely assigned, HSE06 gave a value for 7, and was 0.54 eV off on average (8% of the insulator's calculated gap), mostly too low. That missed our marks, but beat predicting no change between like cases. Against 36 measured valence offsets at insulators, HSE06 was 0.73 eV off on average (36% of their size), mostly too low. That missed our marks, but beat predicting no change between like cases. HSE06's isotropic hyperfine couplings were a median of 22% from 9 measured ones. That missed our marks, but beat predicting no change between like cases. A 4×4 k-mesh moved r²SCAN's formation energies of seven defects by up to 0.03 eV (about 1%) in a stack on Si that is 12 Å wide, and a Si vacancy's by 0.18 eV (about 5%) in one of 11 Å. The search for forms had one round unless the method says two, and it can miss a lower one, above all in a glass. After one round, a harder search put some charge over 0.1 eV lower in r²SCAN in 18 of 70 random defects, by 0.55 eV on average (19% of those formation energies) and up to 1.3. After two, a third round did so in 8 of 50 others, by 0.47 eV on average (23% of those formation energies) and up to 1.0. A state with fewer than two unpaired electrons had our DFT code's light search for lower electronic states, and its standard one lowered none of 180 such states. In 139 defects, VASP's r²SCAN levels on the same structures differed by 0.02 eV on average (0.8% of the first layer's HSE06 gap). In 73 cases drawn at random, a wider search from another seed found a passivated form over 0.1 eV lower in r²SCAN for 21, by up to 3.44 eV (74% of its binding energy). In 69 cases, VASP's r²SCAN binding energy on the same structures differed by 0.03 eV on average (0.5%).", "notes": ["The stack was built round an H atom at this site, so a larger passivant may have less room than one that was there as the insulator grew.", "In each charge the search preferred forms in which the passivant stays as a cap on that atom. One with other bonds can be lower.", "Bare: At a level outside the gap of Si₀.₇₅Ge₀.₂₅, one of the two charges would in time give its carrier to those bands. It stays at the defect here, since this thin cell's gap is wider or its own atoms hold it.", "With the passivant: No other charge was run, as no form had an orbital at the defect that could take one in that range. This cell can't show a shallow level.", "With the passivant: The defect may have further levels in its own layer's wider gap, since a charge whose orbital lies in the bands of Si₀.₇₅Ge₀.₂₅ can't be kept on it here."], "conventions": "Edges, levels and orbitals count from each functional's own valence edge of Si₀.₇₅Ge₀.₂₅, where that layer comes nearest to the bare defect. A built-in field makes that edge vary with depth, which moves any energy that changes the charge. A binding energy is what it takes to remove the passivant, and a reaction energy is negative where passivation gives energy off. An energy at an edge or at mid-gap has the Fermi level there in Si₀.₇₅Ge₀.₂₅, and each defect in its lowest held charge. Atoms keep their numbers in the clean stack, added ones follow those, and z runs across the layers. Each near atom is at its periodic image nearest the defect, so a bond may cross the cell's edge. An IAO charge is an atom's charge in our DFT code's intrinsic atomic orbitals.", "band_edges_eV": {"HSE06": {"Si₀.₇₅Ge₀.₂₅": {"valence": 0.0, "conduction": 0.91}, "amorphous SiO₂": {"valence": -4.39, "conduction": 3.08}}, "HISS": {"Si₀.₇₅Ge₀.₂₅": {"valence": 0.0, "conduction": 1.17}, "amorphous SiO₂": {"valence": -4.91, "conduction": 3.64}}, "TASK": {"Si₀.₇₅Ge₀.₂₅": {"valence": 0.0, "conduction": 0.84}, "amorphous SiO₂": {"valence": -4.13, "conduction": 4.37}}, "r²SCAN": {"Si₀.₇₅Ge₀.₂₅": {"valence": 0.0, "conduction": 0.57}, "amorphous SiO₂": {"valence": -3.77, "conduction": 2.59}}, "G₀W₀ from HSE06, in the bulk crystal, on HSE06's scale, with no like correction to the defect's levels": {"known_error": "G₀W₀'s edges aren't shown to be better than the hybrids'. It has no vertex terms or vibrations, its gap of Si is 1.41 eV, or 26% over the 1.12 measured at room temperature, and a start from r²SCAN made seven crystals' gaps 6 to 15% narrower.", "Si₀.₇₅Ge₀.₂₅": {"valence": -0.55, "conduction": 0.63}}}, "binding_energy_eV": {"against a free OH radical": {"with both in charge 0": {"HSE06": 4.39, "HISS": 4.45, "r²SCAN": 4.54}, "at the valence edge": {"HSE06": 4.07, "HISS": 4.03, "r²SCAN": 4.48}, "at mid-gap": {"HSE06": 4.39, "HISS": 4.45, "r²SCAN": 4.54}, "at the conduction edge": {"HSE06": 4.39, "HISS": 4.45, "r²SCAN": 4.54}}}, "reaction_energy_at_mid-gap_eV": {"exchanging atoms with O₂ molecules and H₂ molecules": {"HSE06": -4.0, "HISS": -4.23, "r²SCAN": -4.09}, "from H₂O, giving off 1/2 H₂": {"HSE06": -1.38, "HISS": -1.47, "r²SCAN": -1.61}}, "effect on the gap of Si₀.₇₅Ge₀.₂₅": {"bare, it has a deep level in the gap; with the passivant, it is neutral across the gap": ["HSE06", "HISS", "r²SCAN"]}, "lowest_held_charges_as_the_Fermi_level_rises_through_that_gap": {"bare": {"HSE06": ["+1", "0"], "HISS": ["+1", "0"], "TASK": ["+1", "0"], "r²SCAN": ["+1", "0"]}, "passivated": {"HSE06": ["0"], "HISS": ["0"], "r²SCAN": ["0"]}}, "charge_transition_levels_eV": {"bare": {"+1/0": {"HSE06": 0.31, "HISS": 0.42, "TASK": 0.11, "r²SCAN": 0.06}, "0/−1": {"HSE06": 1.05, "HISS": 1.46, "TASK": 1.04, "r²SCAN": 0.9}}, "passivated": "No deep level was found."}, "agreement_of_the_functionals": {"spread_of_the_binding_energy_at_mid-gap": "0.15 eV, or 3% of HSE06's binding energy", "all_give_the_reaction_with_the_elements_one_sign": true, "all_give_one_effect_on_the_gap": true}, "bare_at_mid-gap_in_HSE06": [{"charge": "0", "net_spin_moment_mu_B": 1, "atoms": [{"atom": "Si1", "bonds_angstrom": {"O154": 1.634, "Si10": 2.321, "Si9": 2.327}, "bond_angles_degrees": [109.9, 110.3, 117.2], "iao_charge": 0.55, "iao_charge_in_the_clean_stack": 0.69}], "largest_move_of_a_host_atom_angstrom": {"within 5 Å": 0.39, "beyond": 0.07}, "hirshfeld_spins": {"Si1": 0.53}, "hyperfine_couplings_MHz": [{"atom": "Si1", "isotope": "Si-29", "isotropic": -474.5, "principal_values": [-604.9, -411.6, -407.0]}, {"atom": "Si22", "isotope": "Si-29", "isotropic": -43.3, "principal_values": [-53.4, -39.0, -37.5]}, {"atom": "O187", "isotope": "O-17", "isotropic": -42.9, "principal_values": [-51.1, -38.8, -38.7]}, {"atom": "Si9", "isotope": "Si-29", "isotropic": -32.5, "principal_values": [-42.6, -29.0, -25.9]}], "localised_orbitals": [{"eV": -0.06, "spin": "up", "filling": 1.0, "share_on_the_near_atoms": 0.81, "largest_shares": {"Si1": 0.41, "Si9": 0.08, "Si10": 0.07, "O154": 0.06}}], "included_correction_for_periodic_images_eV": 0.0}], "passivated_in_HSE06": [{"charge": "0", "net_spin_moment_mu_B": 0, "atoms": [{"atom": "O209", "bonds_angstrom": {"H210": 0.968, "Si1": 1.619}, "bond_angles_degrees": [116.0], "iao_charge": -0.85}, {"atom": "H210", "bonds_angstrom": {"O209": 0.968}, "iao_charge": 0.38}, {"atom": "Si1", "bonds_angstrom": {"O209": 1.619, "O154": 1.63, "Si9": 2.33, "Si10": 2.362}, "bond_angles_degrees": [100.8, 103.9, 105.3, 108.1, 116.9, 122.5], "iao_charge": 1.08, "iao_charge_in_the_clean_stack": 0.69}], "new_bonds_angstrom": {"Si1–O209": 1.62, "O209–H210": 0.97}, "largest_move_of_a_host_atom_angstrom": {"within 5 Å": 0.34, "beyond": 0.19}, "included_correction_for_periodic_images_eV": 0.0, "near_atoms_angstrom": {"O209": [-0.15, 0.15, -0.44], "H210": [0.67, 0.65, -0.37], "Si1": [-0.52, -0.81, 0.81], "O154": [-1.4, -1.96, 0.07], "O187": [2.21, 1.04, -0.44], "Si9": [-1.65, 0.6, 2.28], "Si10": [1.13, -1.97, 2.04], "O178": [1.15, 0.52, -2.82], "O156": [-2.26, 2.39, -0.28], "Si133": [2.52, 0.68, -2.02], "O207": [-0.48, 2.51, -2.22], "Si129": [-2.11, -2.36, -1.33], "Si2": [2.78, 2.14, 0.68], "O189": [-2.75, -1.05, -2.06], "Si142": [-0.12, 1.39, -3.31], "Si6": [-3.14, 1.79, 0.94], "Si139": [-1.56, 3.34, -1.36], "O162": [-1.38, 0.47, -3.7], "O202": [3.27, -0.73, -2.17], "Si12": [1.17, 3.41, 1.93], "Si19": [-0.22, -3.35, 3.42]}}], "hydrogen's_vibrations_in_r²SCAN": {"charge": "0", "stretches_with_only_that_bond's_atoms_moving_per_cm": [{"bond": "O209–H210", "length_angstrom": 0.97, "with_H": {"harmonic": 3532, "anharmonic_fundamental": 3261}, "with_D": {"harmonic": 2571, "anharmonic_fundamental": 2428}}]}, "higher_forms_with_the_passivant": {"charge 0": {"r²SCAN": [{"eV_higher": 0.08, "net_spin_moment_mu_B": 0, "new_bonds_angstrom": {"Si1–O209": 1.63, "O209–H210": 0.96}}]}}, "run_times": ["r²SCAN relaxation in our DFT code, 11 runs (207 to 208 atoms): 37 to 151 s each on 16 vCPUs (AMD EPYC).", "search of the defect's forms with the learned potential PET-MAD, 3 runs (207 to 209 atoms): 125 to 313 s each on 16 vCPUs (AMD EPYC, Intel Xeon).", "r²SCAN single point with a search for lower states in our DFT code, 4 runs (207 to 208 atoms): 79 to 110 s each on 16 vCPUs (AMD EPYC).", "r²SCAN rough single points on the proposed forms in our DFT code, 6 runs (207 to 209 atoms): 13 to 96 s each on 16 vCPUs (AMD EPYC, AMD EPYC 9755, Intel Xeon 6975P-C).", "HSE06 relaxation in our DFT code, 4 runs (207 to 208 atoms): 206 to 392 s each on 16 vCPUs (AMD EPYC).", "HSE06 single point with a search for lower states in our DFT code, 2 runs (208 to 209 atoms): 30 to 34 s each on one H100.", "HSE06 relaxation in our DFT code (207 atoms): 24 s on one H200.", "HSE06 single point with a search for lower states in our DFT code, 3 runs (207 atoms): 31 to 36 s each on one H200.", "HISS single point with a search for lower states in our DFT code, 4 runs (207 to 208 atoms): 46 to 58 s each on one H200.", "TASK single point with a search for lower states in our DFT code, 4 runs (207 to 208 atoms): 87 to 117 s each on 16 vCPUs (AMD EPYC).", "r²SCAN relaxation in our DFT code, 6 runs (209 atoms): 11 to 12 s each on one H100.", "relaxations with a learned potential, and not DFT, 2 runs (209 atoms): 10 to 13 s each on one shared H100.", "r²SCAN single point with a search for lower states in our DFT code (209 atoms): 10 s on one H100.", "HSE06 relaxation in our DFT code (209 atoms): 15 s on one H100.", "HISS single point with a search for lower states in our DFT code (209 atoms): 47 s on one H100.", "r²SCAN displacements of hydrogen in our DFT code (209 atoms): 362 s on 16 vCPUs (AMD EPYC 9755)."]}